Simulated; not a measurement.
{"formula": "Co2NiAl4", "space_group": "R-3m", "property": "orbital make-up of the electronic states", "method": {"name": "r²SCAN, with Löwdin's projections of the states", "program": "our DFT code", "known_error": "In our tests on 61 crystals, our DFT code and VASP agreed within 0.05 eV on a centre and 1 point on a share nine times in ten, but another choice of orbitals often changes a share by 10 to 60% of itself, and typically moves a centre by 0.1 eV, or by 0.3 for an early metal's d and 0.7 for a metal's p."}, "notes": ["Our DFT code projects the states on free atoms' orbitals, made orthogonal by Löwdin's method, and our own script averages over energy, so counts and shares are approximate.", "A shell's centre is the mean energy of the middle 80% of its filled states, over all its element's atoms, and its marks are the means around their 10% and 90% points. Its count includes its share of the bonds, so a formally empty shell has one too.", "Energies are from the Fermi level, and states are counted down to −12 eV, or −17 for Al 3p. A shell may have gaps between its marks, so its centre is a mean and needn't be a level. Weight in a distant band can pull a mark far out, and the centre too.", "Densities of states are of both spins, and are converged to about 5%, except beside narrow peaks and in dips. Those at the Fermi level are averaged over about 0.1 eV, so beside a steep edge they take in its tail.", "The rest of the states lies in shells that aren't named, such as most elements' outer s, or in no orbital, as between the atoms. Most metals' empty p shells aren't projected on, so their neighbours' counts and shares take in part of that weight.", "The remaining notes are on the crystal's structure and ground state.", "r²SCAN puts the magnetic metals Cr, Fe and Co too low in energy beside many of their compounds, so one that has been made can seem unstable, most of all where that element is among its competing phases."], "structure": {"cell": {"a": 4.004, "c": 19.221}, "sites": [["Co", "6c", 0, 0, 0.2567], ["Ni", "3a", 0, 0, 0], ["Al", "6c", 0, 0, 0.1302], ["Al", "6c", 0, 0, 0.3837]], "relaxed_in": "r²SCAN", "starting_structure": "a calculated one from the Alexandria database"}, "values": {"filled_shells": {"Co 3d": {"electrons_per_atom": 8.2, "centre_eV": -1.51, "lower_mark_eV": -3.4, "upper_mark_eV": -0.6}, "Ni 3d": {"electrons_per_atom": 8.9, "centre_eV": -2.3, "lower_mark_eV": -4.0, "upper_mark_eV": -1.0}, "Al 3p": {"electrons_per_atom": 2.2, "centre_eV": -3.84, "lower_mark_eV": -7.8, "upper_mark_eV": -1.0}}, "states_at_the_fermi_level_per_eV_per_atom": 0.38, "mean_states_per_eV_per_atom_in_ranges_from_the_fermi_level": {"−1.5 to 0 eV": 1.4, "−0.3 to 0 eV": 0.57, "0 to 0.3 eV": 0.28, "0 to 1.5 eV": 0.32}, "shares_at_the_fermi_level_percent": {"Co 3d": 52, "Al 3p": 28, "Ni 3d": 10, "the rest": 10}, "states_at_the_fermi_level_per_eV_per_atom_of_its_element": {"Co 3d": 0.68, "Ni 3d": 0.27, "Al 3p": 0.19}}, "ground_state": {"method": "r²SCAN", "program": "our DFT code", "energy_above_hull_meV_per_atom": 78, "magnetic_order": "none"}, "notes_on_the_results": {"notes": ["Within 1.5 eV of the Fermi level the density of states, per eV and atom and averaged over about 0.1 eV, is highest (3.34) at −1.20 eV. It stays above half of that from −1.38 to −0.98 eV. Within 1.5 eV of the Fermi level it is lowest (0.20) at +0.55 eV."]}, "run_times": {"this_property": ["Our DFT code, r²SCAN single point with density of states (7 atoms, 10×10×10 k-mesh, 19×19×19 k-mesh for the density of states): 14 s on 16 vCPUs (AMD EPYC)."]}}